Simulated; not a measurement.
{"series": "Exchange of hydroxide, oxide or water for Cl⁻, and a proton, to give Cr(VI) with n × chloride, at a net charge of 0", "what_changes": "the number of ligands, n", "about": "These values are gathered from the members' own records, and the series may have further members that aren't given here. A pair of members is compared in the methods that have both. The methods disagree on it if two put it in opposite orders, each by more than any stated margin, and it's otherwise too close to tell if one is within that margin. Signs are counted likewise. A percentage is null where the mean size is within the margin. Agreement between methods doesn't show that they're right.", "quantities": [{"quantity": "log₁₀ K of exchange, with no outer waters", "methods_and_checks": ["Single points in def2-TZVPD and SMD water, with any CCSD(T) in a local approximation (DLPNO) and near its basis limit, on B3LYP-D4's structures and vibrations of the lowest forms that a learned potential proposed, at 25 °C. Each species' form was chosen by ωB97M-V, allowing for outer waters, and so needn't be its lowest without them, or in another method. We found too few measured constants of this sort to check it. As a rough guide, this is the check of our binding constants. Against 553 binding constants that were measured, or follow from measured constants, ωB97M-V's values with no outer waters were 9.3 powers of ten off on average (185% of their mean size), with a mean error of +9.3.", "The local approximation can err more for a metal's oxo ions than for other species. On seven such reactions it was within 0.04 eV of canonical CCSD(T) for four, and off by 1.0, 2.2 and 2.3 powers of ten for the rest, the last being for HMnO₄'s pKa with no outer waters, which it puts at −2.0 against the canonical −4.3 (about 50% off)."], "members": [{"member": "n = 1", "note": "[CrO₂(OH)₂] + Cl⁻ + H⁺ ⇌ [CrO₂Cl(OH)] + H₂O. Its record lists a doubt.", "ωB97M-V": 1.7, "PBE0-D3(BJ)": 4.8, "r²SCAN-D4": 3.3, "LC-ωPBE-D3(BJ)": 4.8}, {"member": "n = 2", "note": "[CrO₂Cl(OH)] + Cl⁻ + H₂O + H⁺ ⇌ [CrO₂Cl₂(H₂O)₂]. Its record lists a doubt.", "ωB97M-V": -4.8, "PBE0-D3(BJ)": -3.6, "r²SCAN-D4": -3.4, "LC-ωPBE-D3(BJ)": -2.7}]}, {"quantity": "the product's shortest bond from the centre to that ligand, in Å", "methods_and_checks": ["B3LYP-D4 in C-PCM water, with no outer waters. Each species' form was chosen by ωB97M-V, allowing for outer waters, and so needn't be its lowest without them, or in another method."], "members": [{"member": "n = 1", "note": "In [CrO₂Cl(OH)].", "B3LYP-D4": 2.151}, {"member": "n = 2", "note": "In [CrO₂Cl₂(H₂O)₂].", "B3LYP-D4": 2.276}]}]}